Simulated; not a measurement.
{"material": "amorphous SiO₂/largely crystalline HfO₂ with an oxide layer of 75% B and 25% Li", "family": "dipole layers between amorphous silica and largely crystalline hafnia", "design": {"dopant": "Li", "codopant": "B", "share": 75}, "added_cations_1e14_per_cm2": {"B": 5.44, "Li": 1.81}, "method": "Learned potentials made this structure. NEP89 quenched the two films, and PET-MAD relaxed them, and then, with every mass set to 25 u, melted the middle of the stack at 5000 K, held it at 3200 K for 4.5 ps, cooled it to 1400 K in 9 ps and then to 100 K, and relaxed it. r²SCAN at 500 eV (PAW, Γ point, dipole correction) then relaxed it for up to 12 steps, towards 0.12 eV/Å. Atoms tagged 0 stayed where the potentials put them, and those tagged 2 moved as one body. The undoped stacks' and crystalline oxides' values were calculated beforehand in the DFT code, with the same PAW files. A threshold shift is the vacuum step of a blank, which is the same stack with a layer of HfO₂, less this stack's.", "check_against_measurements": "This method missed its check: for six elements, differences between mean shifts were 0.32 V off, where 0.25 was allowed and predicting no change gives 0.44. That supports a large change's direction, and not its size. The other quantities are unchecked. No measured shift was compared for B. No measured shift was compared for Li.", "limits": "There is no silicon channel, gate metal or fixed charge, and the layer was put at the interface by hand. The potentials have no explicit long-range electrostatics. PET-MAD's energies favour large dipoles more than r²SCAN's do, so it probably exaggerates differences between layers. The slab's free faces can set its gap. The melt's height is fixed by an assumed volume for each oxide, which the added thickness mostly repeats.", "note": "This is one small glass. Its step scatters from glass to glass by 0.6 to 1.2 V, depending on the layer, so only the mean of many is a prediction. A state's shares are as the DFT code divides it among the atoms, and another division would give other shares.", "zero_of_the_shifts": "The blank only adds HfO₂ to HfO₂, which should shift nothing, yet its vacuum step lies 0.26 ± 0.05 V from that of the stack with no layer, for an unknown cause. So the zero of these shifts is unsure by about that much, and those from the blank were mostly more negative than the measured ones.", "threshold_shift_of_all_cells_V": {"mean": -0.619, "standard_error": 0.096, "cells": 128, "mean_from_the_stack_with_no_layer": -0.355}, "r2SCAN": {"vacuum_step_hafnia_less_silica_eV": 0.612, "slab_gap_eV": 3.516, "highest_filled_state_shares": {"O": 0.95, "Si": 0.0, "Hf": 0.05, "B": 0.0, "Li": 0.0}, "lowest_empty_state_shares": {"O": 0.71, "Si": 0.26, "Hf": 0.01, "B": 0.01, "Li": 0.01}, "threshold_shift_V": -1.981, "largest_force_left_eV_per_angstrom": 0.111, "dopants": {"B": {"effective_coordination_number": 2.98, "oxygen_bond_angstrom": 1.372, "share_of_its_oxygens_on_Si": 0.47, "share_of_its_oxygens_on_Hf": 0.47}, "Li": {"effective_coordination_number": 3.52, "oxygen_bond_angstrom": 2.037, "share_of_its_oxygens_on_Si": 0.5, "share_of_its_oxygens_on_Hf": 0.5}}, "Si_O_Si_bridges": 41, "oxygens_on_one_Si": 14, "O_O_bonds": 0}, "structure_from_the_learned_potentials": {"cell_angstrom": [10.5, 10.5, 28.0], "elements": "O O Si O O O O Si Si O O Si O O O Si O O Si Si Si O O Si O O O Si O O Si Si O O O O O Si Si O O O Si Si O O Si O O Si O O O O O O O O O Si O Si Si O O O O Si Si O O Si Hf O O O Hf Hf O O O Hf O Hf O Hf Hf O O Hf Hf O O O O Hf O O O O Hf Hf O Hf Hf O O O O O O O O O Hf Hf Hf Hf O O O O O Hf O O Hf O O O O Hf O O O Hf Hf O O O Hf O O O O O O O B B O O O O O B Li B Li B B O", "tags": "100010111010110001101101111100110011101101010001000101011110010100001000112212121111212222222122211212122112112211121222122111111112122211221221111111111111111111", "positions_angstrom": [[9.69, 2.518, 10.784], [0.514, 7.755, 7.892], [7.578, 5.099, 5.931], [5.448, 2.96, 7.285], [9.977, 10.44, 10.969], [6.96, 9.418, 5.714], [8.177, 9.158, 12.619], [9.474, 2.557, 12.448], [2.611, 0.557, 9.29], [1.35, 4.02, 5.347], [4.88, 3.268, 16.839], [0.034, 3.964, 6.331], [1.252, 1.414, 9.505], [5.707, 9.004, 9.792], [3.249, 5.728, 5.577], [6.077, 6.374, 8.185], [7.47, 6.648, 5.357], [9.611, 6.455, 9.385], [10.213, 1.185, 9.937], [3.808, 7.034, 6.341], [6.802, 3.917, 13.144], [8.434, 3.804, 12.792], [5.039, 7.69, 5.512], [7.626, 7.632, 12.559], [6.102, 2.489, 13.165], [7.441, 0.274, 10.599], [6.391, 4.676, 14.521], [5.211, 4.865, 10.58], [6.71, 7.757, 7.618], [0.316, 5.029, 7.522], [7.052, 9.804, 9.339], [5.037, 8.449, 11.171], [4.504, 6.445, 7.715], [2.979, 3.756, 7.418], [8.667, 1.198, 12.816], [3.042, 10.44, 10.694], [0.39, 2.714, 13.18], [4.164, 3.02, 8.242], [4.716, 1.804, 13.61], [1.954, 3.886, 15.77], [4.05, 3.232, 5.094], [1.806, 6.086, 9.565], [5.555, 2.891, 5.679], [2.116, 6.986, 13.728], [9.461, 0.794, 8.525], [3.743, 1.508, 8.65], [9.966, 0.881, 6.995], [8.297, 8.621, 9.406], [0.534, 10.145, 6.683], [2.902, 4.169, 5.827], [2.411, 9.718, 8.422], [6.016, 6.04, 9.75], [6.595, 4.036, 5.167], [6.326, 4.592, 11.719], [0.008, 2.388, 6.719], [6.052, 7.594, 12.106], [3.665, 7.711, 10.732], [3.795, 5.253, 11.224], [1.759, 6.494, 12.199], [0.559, 6.25, 8.533], [9.084, 4.483, 5.765], [8.539, 10.466, 11.778], [1.488, 8.949, 7.337], [4.789, 3.688, 9.576], [8.576, 0.774, 6.185], [6.12, 1.372, 5.504], [6.996, 5.216, 7.466], [7.029, 0.372, 6.44], [2.71, 6.411, 10.904], [2.605, 8.134, 6.451], [6.599, 0.377, 8.064], [6.583, 7.89, 5.993], [6.907, 9.096, 17.232], [5.463, 2.405, 19.139], [6.437, 5.575, 22.898], [1.518, 0.327, 21.092], [9.43, 0.234, 18.778], [2.629, 9.074, 21.374], [8.727, 10.45, 16.808], [9.295, 3.826, 20.893], [6.246, 9.172, 15.345], [4.32, 0.698, 18.821], [8.158, 7.343, 16.931], [4.034, 3.88, 18.736], [3.995, 2.077, 22.862], [3.769, 7.13, 18.618], [0.043, 0.324, 22.479], [4.048, 0.328, 20.898], [9.244, 2.077, 22.853], [2.632, 2.077, 21.383], [7.879, 5.574, 21.37], [9.242, 5.58, 22.849], [6.439, 9.07, 22.898], [2.954, 2.182, 19.22], [1.186, 2.075, 22.906], [5.294, 0.322, 22.483], [4.046, 3.824, 20.899], [3.016, 9.089, 19.262], [2.328, 7.695, 17.124], [6.765, 3.823, 21.091], [4.038, 4.436, 15.428], [5.292, 7.322, 22.476], [0.038, 8.867, 18.704], [5.293, 3.823, 22.484], [7.881, 2.074, 21.376], [3.624, 2.8, 14.272], [3.43, 6.203, 14.353], [1.516, 3.825, 21.093], [10.237, 1.395, 15.567], [3.243, 0.284, 17.246], [9.293, 7.324, 20.887], [6.765, 0.324, 21.089], [2.823, 5.471, 19.338], [9.781, 5.048, 15.796], [6.813, 2.4, 17.586], [0.04, 3.825, 22.482], [8.055, 5.752, 15.648], [2.629, 5.577, 21.376], [1.185, 5.578, 22.9], [9.297, 0.329, 20.891], [8.421, 7.006, 11.232], [4.043, 7.322, 20.892], [6.438, 2.071, 22.902], [9.306, 7.271, 18.746], [5.305, 8.013, 17.729], [8.175, 1.888, 18.995], [1.762, 9.599, 17.774], [7.986, 9.072, 19.109], [5.502, 5.413, 18.87], [3.938, 9.192, 14.933], [0.93, 6.755, 14.77], [0.04, 7.324, 22.473], [7.841, 5.81, 19.23], [1.512, 7.325, 21.081], [3.995, 9.073, 22.848], [7.879, 9.074, 21.368], [1.369, 2.13, 14.798], [7.173, 4.618, 17.307], [6.763, 7.324, 21.081], [1.187, 9.072, 22.898], [1.167, 5.736, 16.445], [9.244, 9.076, 22.844], [3.994, 5.578, 22.854], [2.218, 0.332, 14.434], [4.723, 9.722, 12.135], [7.969, 2.03, 15.977], [6.055, 0.406, 17.682], [5.2, 0.656, 14.597], [3.903, 0.21, 11.684], [2.756, 9.603, 14.299], [0.183, 6.096, 18.093], [3.523, 5.523, 17.019], [0.643, 0.747, 18.105], [2.206, 8.617, 13.537], [7.966, 6.785, 13.858], [8.979, 1.127, 16.054], [8.507, 5.089, 11.128], [8.789, 7.441, 9.955], [3.953, 7.533, 15.834], [6.811, 5.308, 18.477], [5.155, 9.852, 14.96], [3.946, 1.429, 12.234]]}, "structure_after_r2SCAN": {"cell_angstrom": [10.5, 10.5, 28.0], "elements": "O O Si O O O O Si Si O O Si O O O Si O O Si Si Si O O Si O O O Si O O Si Si O O O O O Si Si O O O Si Si O O Si O O Si O O O O O O O O O Si O Si Si O O O O Si Si O O Si Hf O O O Hf Hf O O O Hf O Hf O Hf Hf O O Hf Hf O O O O Hf O O O O Hf Hf O Hf Hf O O O O O O O O O Hf Hf Hf Hf O O O O O Hf O O Hf O O O O Hf O O O Hf Hf O O O Hf O O O O O O O B B O O O O O B Li B Li B B O", "tags": "100010111010110001101101111100110011101101010001000101011110010100001000112212121111212222222122211212122112112211121222122111111112122211221221111111111111111111", "positions_angstrom": [[9.658, 2.571, 10.72], [0.514, 7.755, 7.892], [7.578, 5.099, 5.931], [5.448, 2.96, 7.285], [10.001, 10.501, 10.973], [6.96, 9.418, 5.714], [8.183, 9.237, 12.599], [9.438, 2.662, 12.39], [2.591, 0.57, 9.281], [1.35, 4.02, 5.347], [4.632, 3.554, 16.684], [0.034, 3.964, 6.331], [1.241, 1.45, 9.453], [5.71, 9.059, 9.784], [3.249, 5.728, 5.577], [6.077, 6.374, 8.185], [7.47, 6.648, 5.357], [9.609, 6.48, 9.372], [10.211, 1.231, 9.926], [3.808, 7.034, 6.341], [6.746, 3.998, 13.125], [8.37, 3.874, 12.734], [5.039, 7.69, 5.512], [7.607, 7.728, 12.518], [5.993, 2.596, 13.095], [7.466, 0.321, 10.576], [6.317, 4.821, 14.44], [5.171, 4.916, 10.57], [6.71, 7.757, 7.618], [0.316, 5.029, 7.522], [7.067, 9.833, 9.344], [5.016, 8.538, 11.165], [4.504, 6.445, 7.715], [2.979, 3.756, 7.418], [8.66, 1.292, 12.777], [2.984, 10.454, 10.688], [0.361, 2.896, 13.073], [4.164, 3.02, 8.242], [4.546, 2.03, 13.523], [1.792, 4.12, 15.677], [4.05, 3.232, 5.094], [1.83, 6.114, 9.524], [5.555, 2.891, 5.679], [1.991, 7.197, 13.621], [9.461, 0.794, 8.525], [3.743, 1.508, 8.65], [9.966, 0.881, 6.995], [8.311, 8.658, 9.358], [0.534, 10.145, 6.683], [2.902, 4.169, 5.827], [2.411, 9.718, 8.422], [5.998, 6.078, 9.742], [6.595, 4.036, 5.167], [6.304, 4.668, 11.681], [0.008, 2.388, 6.719], [6.036, 7.683, 12.078], [3.664, 7.773, 10.709], [3.757, 5.312, 11.21], [1.667, 6.635, 12.103], [0.559, 6.25, 8.533], [9.084, 4.483, 5.765], [8.557, 10.54, 11.77], [1.488, 8.949, 7.337], [4.764, 3.732, 9.561], [8.576, 0.774, 6.185], [6.12, 1.372, 5.504], [6.996, 5.216, 7.466], [7.029, 0.372, 6.44], [2.691, 6.486, 10.882], [2.605, 8.134, 6.451], [6.599, 0.377, 8.064], [6.583, 7.89, 5.993], [6.661, 9.396, 17.058], [5.188, 2.725, 18.974], [6.139, 5.936, 22.716], [1.22, 0.688, 20.91], [9.176, 0.579, 18.608], [2.331, 9.435, 21.192], [8.444, 10.79, 16.634], [8.997, 4.186, 20.712], [6.033, 9.433, 15.154], [4.01, 1.035, 18.634], [7.932, 7.636, 16.765], [3.765, 4.215, 18.576], [3.697, 2.438, 22.68], [3.529, 7.478, 18.488], [-0.256, 0.684, 22.297], [3.75, 0.688, 20.716], [8.945, 2.437, 22.671], [2.334, 2.438, 21.201], [7.581, 5.935, 21.188], [8.944, 5.94, 22.667], [6.14, 9.431, 22.716], [2.668, 2.539, 19.018], [0.888, 2.436, 22.724], [4.996, 0.682, 22.301], [3.747, 4.185, 20.717], [2.765, 9.473, 19.066], [2.079, 8.001, 16.983], [6.466, 4.183, 20.909], [3.807, 4.695, 15.28], [4.994, 7.683, 22.294], [-0.222, 9.224, 18.54], [4.995, 4.184, 22.302], [7.583, 2.435, 21.194], [3.453, 3.089, 14.056], [3.358, 6.487, 14.182], [1.217, 4.186, 20.911], [9.964, 1.716, 15.396], [2.935, 0.65, 17.042], [8.994, 7.684, 20.705], [6.467, 0.684, 20.907], [2.54, 5.821, 19.134], [9.631, 5.257, 15.766], [6.537, 2.674, 17.425], [-0.258, 4.186, 22.3], [7.903, 5.936, 15.611], [2.331, 5.937, 21.194], [0.887, 5.938, 22.718], [8.999, 0.689, 20.709], [8.394, 7.078, 11.195], [3.745, 7.683, 20.71], [6.14, 2.432, 22.72], [9.045, 7.621, 18.595], [5.043, 8.324, 17.519], [7.902, 2.213, 18.816], [1.489, 9.916, 17.576], [7.712, 9.419, 18.92], [5.224, 5.771, 18.718], [3.699, 9.414, 14.818], [0.825, 6.915, 14.669], [-0.258, 7.685, 22.292], [7.565, 6.174, 19.061], [1.214, 7.686, 20.9], [3.697, 9.433, 22.667], [7.581, 9.434, 21.186], [1.191, 2.339, 14.783], [6.902, 4.89, 17.217], [6.465, 7.685, 20.899], [0.889, 9.432, 22.716], [1.003, 6.002, 16.414], [8.946, 9.436, 22.662], [3.695, 5.938, 22.672], [1.953, 0.53, 14.329], [4.712, 9.832, 12.107], [7.69, 2.364, 15.772], [5.76, 0.692, 17.519], [4.885, 0.93, 14.608], [3.856, 0.29, 11.655], [2.516, 9.813, 14.186], [-0.061, 6.461, 17.983], [3.296, 5.84, 16.834], [0.374, 1.088, 17.888], [1.984, 8.828, 13.402], [7.933, 6.877, 13.798], [8.696, 1.46, 15.875], [8.364, 5.172, 11.155], [8.79, 7.481, 9.927], [3.799, 7.773, 15.739], [6.533, 5.635, 18.346], [4.905, 10.097, 14.855], [3.856, 1.532, 12.144]]}, "run_times": ["melt and quench of 2 cells with the learned potential PET-MAD, 64 runs (162 atoms): 2,270 to 5,914 s each on 4 vCPUs (AMD EPYC, Intel Xeon).", "r²SCAN relaxation, 128 runs (162 atoms): 100 to 643 s each on 16 vCPUs (AMD EPYC, Intel Xeon).", "HSE06 single point, 4 runs (162 atoms): 391 to 588 s each on 16 vCPUs (AMD EPYC)."]}